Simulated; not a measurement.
{"formula": "Ca2Fe2O5", "space_group": "Pnma", "property": "relaxed structure and ground state", "method": {"name": "r²SCAN", "program": "dft", "in_general": "The crystal is relaxed with density functional theory in a plane-wave PAW code, using r²SCAN, a meta-GGA functional, with spin. DFT starts from a learned potential's guess (PET-MAD or PET-OMat) where that lies near the starting structure, and from the starting structure too where the guess goes far. A few collinear magnetic orders are tried wherever a moment survives, and the relaxation keeps the starting symmetry unless such an order lowers it. All this is at 0 K, for perfectly ordered crystals, without zero-point energy, spin–orbit coupling, a Hubbard U or long-range dispersion forces."}, "values": {"volume_Å3_per_atom": 12.33, "density_g_per_cm3": 4.07, "formation_energy_eV_per_atom": -2.422, "cohesive_energy_eV_per_atom": 5.5, "band_gap_eV": 1.26, "least_direct_gap_eV": 1.35, "magnetic_order": "antiferromagnetic", "net_spin_moment_μB_per_formula_unit": 0.0, "largest_atomic_spin_moment_μB": 3.74}, "structure": {"cell": {"a": 5.425, "b": 14.684, "c": 5.574}, "sites": [["Ca", "8d", 0.0258, 0.1084, 0.4788], ["Fe", "4a", 0, 0, 0], ["Fe", "4c", 0.0538, 0.25, 0.936], ["O", "4c", 0.3987, 0.25, 0.8712], ["O", "8d", 0.0275, 0.6405, 0.925], ["O", "8d", 0.2307, 0.5173, 0.269]], "relaxed_in": "r²SCAN", "starting_structure": "a measured one from the Crystallography Open Database", "before_relaxation": {"space_group": "Pnma", "cell": {"a": 5.425, "b": 14.784, "c": 5.593}, "sites": [["Ca", "8d", 0.0184, 0.1079, 0.4769], ["Fe", "4a", 0, 0, 0], ["Fe", "4c", 0.0538, 0.25, 0.9346], ["O", "4c", 0.4035, 0.25, 0.8797], ["O", "8d", 0.0267, 0.641, 0.9226], ["O", "8d", 0.2371, 0.5162, 0.2625]]}}, "measured": ["Measured at 300 K: a = 5.425 Å, b = 14.784 Å and c = 5.593 Å (Kagomiya et al., Physical Chemistry Chemical Physics, 2017; COD 7229416). The relaxed volume is 1.0% smaller. In the measured cell, the relaxed fractional coordinates put every atom within 0.06 Å of its measured place."], "notes_on_the_results": {"notes": ["Relaxed Ca₂Fe₂O₅: space group Pnma, 36 atoms in the primitive cell, 12.33 Å³ per atom, 4.07 g/cm³", "Neighbours: Ca has 8 O (6 at 2.32 to 2.49 and 2 at 2.81 to 3.05 Å) and 2 Fe at 3.03 and 3.11 Å [1 more O at 3.37 Å]. Fe1 has 6 O (2 at 1.96, 2 at 1.97 and 2 at 2.11 Å) [FeO₆ octahedron, angles 87 to 93°]. Fe2 has 4 O (2 at 1.84 and 2 at 1.91 Å) [FeO₄ tetrahedron, angles 105 to 122°]. O1 has 2 Fe at 1.91 Å (127° apart) and 2 Ca at 2.34 Å. O2 has 2 Fe at 1.84 and 2.11 Å and 3 Ca (1 at 2.32, 1 at 2.49 and 1 at 3.05 Å). O3 has 2 Fe at 1.96 and 1.97 Å (163° apart) and 4 Ca (3 at 2.39 to 2.48 and 1 at 2.81 Å). The shortest Ca–Ca distance is 3.21 Å and Fe–Fe 3.41 Å.", "Formation energy: −2.422 eV per atom, from fcc Ca (space group Fm-3m), ferromagnetic bcc Fe (space group Im-3m) and O₂ molecules.", "Cohesive energy: 5.50 eV per atom, from free atoms. The elements' own are Ca 2.08, Fe 4.67, O 2.84. The calculated values leave out spin–orbit coupling, which lowers the cohesive energy of this crystal by 0.01 eV per atom, to 5.49. That estimate has only the changes in the elements' own cohesive energies.", "Magnetism: antiferromagnetic, with no net moment. Spins are opposed in all of the Fe2–Fe2 pairs at 3.41 Å and in all of the Fe1–Fe2 pairs at 3.70 Å. The spins form alternating (120) layers, 2.2 Å apart. The pairs that O bridges at over 140° are Fe–O–Fe at 3.89 Å (163°), all opposed. The moments within atomic spheres, whose radii are about 0.4 of each atom's shortest bond and so grow with it, are Fe1 ±3.74, Fe2 ±3.52, O2 ±0.13 μB.", "This is the lowest state found from 33 collinear starts. On the structure relaxed from parallel spins, rougher runs with fewer k-points give the states these energies in meV per Fe, by the share of pairs that are opposed: this order (all of Fe2–Fe2 at 3.38 Å, all of Fe1–Fe2 at 3.76 Å, all of Fe1–Fe1 at 3.87 Å and none at 7.47 Å), −282; all of Fe2–Fe2 at 3.38 Å, half of Fe1–Fe2 at 3.76 Å, all of Fe1–Fe1 at 3.87 Å and all at 7.47 Å, −234; all of Fe2–Fe2 at 3.38 Å, half of Fe1–Fe2 at 3.76 Å, all of Fe1–Fe1 at 3.87 Å and none at 7.47 Å, −233; parallel, 0. With each relaxed and with the full k-points, this state lies 304 meV per Fe below parallel spins. The list leaves out further states, from −221 up. In the list, the state at 0 is a metal.", "Band gap (r²SCAN): 1.26 eV, indirect, from the zone-boundary point k = (0, 0, 0.5) to the zone-boundary point k = (0.5, 0, 0). The least direct gap is 1.35 eV, at the zone-boundary point k = (0, 0, 0.5). Here k is in the reciprocal axes of the conventional cell."]}, "run_times": {"this_calculation": ["The learned potential PET-OMat, first guess at the structure, which DFT may not use (36 atoms): 10 s on 4 vCPUs (AMD EPYC).", "r²SCAN single point, 2 runs (36 atoms): 51 s (50 k-points, light settings) and 89 s (18 k-points, spin-polarised) on 4 vCPUs (Intel Xeon).", "r²SCAN single point, 38 runs (spin-polarised): from 21 s to 3.3 min (both of those: 36 atoms, 50 k-points, light settings) on 16 vCPUs, summing to 53 min.", "r²SCAN relaxation, 3 runs (36 atoms, spin-polarised): from 2.6 min (24 k-points, 7 steps) to 11 min (100 k-points, 10 steps) on 16 vCPUs, summing to 18 min.", "r²SCAN single point with band energies, 3 runs (36 atoms, 100 k-points, spin-polarised): from 49 s (bands at 15 k-points) to 2.3 min (bands at 25 k-points) on 16 vCPUs, summing to 4.3 min.", "Together these used 20 vCPU-hours."]}}